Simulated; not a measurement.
{"formula": "YSc3S6", "space_group": "P2_1/m", "property": "refractive index and optical absorption", "method": {"name": "r²SCAN by independent particles, moved to HSE06's gap, without excitons, local fields, phonons or spin–orbit coupling", "program": "dft", "known_error": "In our tests on 54 crystals with direct gaps over 1.2 eV, it missed the refractive index measured below the gap by 3% on average, while Abbe numbers were about a quarter too high, and absorption near the edge was often only half the measured."}, "notes": ["The onsets share the error of HSE06's gap. In our tests on 150 semiconductors to which it gave 1 to 4 eV, HSE06 missed the measured gap by 0.3 eV on average, and was up to about 1 eV too narrow in ionic ones."], "caution": "Some of these results are doubtful; see the notes after them.", "structure": {"cell": {"a": 10.63, "b": 3.762, "c": 10.804, "beta": 109.54}, "sites": [["Y", "2e", 0.0488, 0.25, 0.1974], ["Sc", "2e", 0.1612, 0.25, 0.5878], ["Sc", "2e", 0.441, 0.25, 0.3348], ["Sc", "2e", 0.682, 0.25, 0.9992], ["S", "2e", 0.1177, 0.25, 0.965], ["S", "2e", 0.3929, 0.25, 0.559], ["S", "2e", 0.4744, 0.25, 0.1129], ["S", "2e", 0.7335, 0.25, 0.7697], ["S", "2e", 0.7995, 0.25, 0.2504], ["S", "2e", 0.92, 0.25, 0.5913]], "relaxed_in": "r²SCAN", "starting_structure": "a calculated one from the Alexandria database"}, "values": {"refractive_index_at_long_wavelengths": 2.71, "electronic_permittivity": 7.32, "refractive_index_at_589_nm": 3.0, "refractive_index_at_589_nm_by_polarisation": {"at 5° from a": 2.95, "along b": 3.02, "nearly perpendicular to the ab plane": 3.03}, "birefringence_at_long_wavelengths": 0.039, "birefringence_at_589_nm": 0.075, "abbe_number": null, "onset_of_direct_absorption_at_1_per_μm_eV": 2.21, "onset_above_band_gap_eV": 0.65, "onset_of_direct_absorption_at_10_per_μm_eV": 3.09, "direct_absorption_at_589_nm_per_μm": 0.48, "efficiency_of_an_ideal_solar_cell_0.5_μm_thick_by_direct_absorption_percent": 13.8}, "ground_state": {"method": "r²SCAN", "program": "dft", "energy_above_hull_meV_per_atom": 30, "magnetic_order": "none"}, "notes_on_the_results": {"notes": ["Every transition is moved up by 0.53 eV, which makes the least direct gap 1.56 eV, as in HSE06. That is also its band gap.", "The transition across r²SCAN's least direct gap, at Γ, is forbidden or nearly so: its Kane energy 2|p|²/m is under 0.01 eV. The first transition at that point whose mean Kane energy is 1 eV or more lies 1.33 eV higher.", "Direct absorption that is under 1 per μm, but can still matter in a thick piece, begins at the least direct gap of 1.56 eV.", "Some polarisation reaches 1 per μm at 2.11 eV, and at 2.30 eV all of them do, a spread of 0.19 eV. The first polarisation lies at 13° from c and the last along b, 90° apart.", "Up to 9 eV, the mean ε₂, smoothed, has peaks of 9.2 at 4.4 eV and 9.3 at 5.5 eV.", "Light of 589 nm lies above the direct gap, so the index there is the real part of a complex one, which we haven't tested and which can change fast with the wavelength. The mean index rises by 0.2404 from 656 to 486 nm, for an Abbe number of 8.3, which doesn't count, since the crystal absorbs at or near those wavelengths.", "Sunlight (AM1.5G) offers 27.0 mA/cm² above the band gap of 1.56 eV, of which a film 500 nm thick on a mirror, with no reflection at its front, absorbs 12.1. With only the radiative loss of a perfect absorber with that gap, a film's efficiency would be 13.8%.", "The remaining notes are on the crystal's structure and ground state.", "The crystal lies 30 meV per atom above another structure of this formula, one from our own calculations in space group C2/m.", "At its size, the gap in r²SCAN is typically 20 to 40% too narrow, by our tests, and can be under half the real one."]}, "run_times": {"this_property": ["HSE06 single point with band energies (20 atoms, 48 k-points, bands at 2 k-points): 35 s on 32 vCPUs (AMD EPYC).", "r²SCAN single point with independent-particle optics, 2 runs (20 atoms, 48 k-points): 28 s (1 k-point for the optics, 69 empty bands) and 13 min (118 empty bands) on 4 vCPUs (AMD EPYC).", "Together these used 74 vCPU-minutes."]}}